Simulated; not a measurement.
{"formula": "TaN", "space_group": "P-62m", "property": "pair of antisites", "of": {"defect": "N and Ta on each other's sites", "charge": 0}, "method": {"name": "r²SCAN supercell, relaxed in a fixed cell", "program": "dft", "known_error": "It wasn't checked against measurement; in seven tests a larger cell changed it by up to 0.34 eV, and may change it by more where the two atoms aren't neighbours or leave their sites."}, "notes": ["An element's sites are numbered in the order in which the structure lists them.", "The values leave out spin–orbit coupling."], "values": {"energy_to_exchange_two_nearby_atoms_eV": null}, "structure": {"cell": {"a": 5.2, "c": 2.91}, "sites": [["Ta", "1a", 0, 0, 0], ["Ta", "2d", "1/3", "2/3", 0.5], ["N", "3f", 0.3925, 0, 0]], "relaxed_in": "r²SCAN", "starting_structure": "a measured one from the Crystallography Open Database"}, "ground_state": {"method": "r²SCAN", "program": "dft", "energy_above_hull_meV_per_atom": 0, "magnetic_order": "none"}, "notes_on_the_results": {"notes": ["Its energy isn't settled. The electrons or holes that it frees crowd the bands of so small a supercell, which can make its energy far too high. In a supercell of 72 atoms that repeats every 10.2 Å, the calculation gave 15.54 eV for the exchange of N–Ta2 (3.91 Å). A lone swap's energy in this crystal may be very different, so nothing here counts as a value. A learned potential (PET-OMat) gave DFT its first guess."]}, "run_times": {"this_property": ["The learned potential PET-OMat, relaxations of a supercell with an antisite pair, 2 runs (72 atoms): 37 s (2 defect positions) and 3.1 min (3 defect positions) on 16 vCPUs.", "r²SCAN relaxation in a fixed cell, 6 runs (72 atoms, 3×3×3 k-mesh): from 7.1 min (4 steps) to 17 min (19 steps) on 16 vCPUs, summing to 67 min.", "r²SCAN single point, 11 runs (72 atoms): from 2.2 min (3×3×3 k-mesh, spin-polarised) to 15 min (6×6×6 k-mesh) on 16 vCPUs, summing to 52 min.", "r²SCAN single point, 2 runs (6 atoms): 4 s (324 k-points) and 16 s (2,592 k-points) on 4 vCPUs (AMD EPYC).", "Together these used 33 vCPU-hours.", "Its runs, timed or not, include those on the perfect crystal."]}}